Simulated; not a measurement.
{"formula": "CuMn2(PO4)3", "space_group": "P-1", "property": "Bader charges", "method": {"name": "r²SCAN+U (U = 3 eV on Cu and 1.7 eV on Mn), with Bader's analysis of the density", "program": "our DFT code", "known_error": "In our tests on over 100 crystals, our DFT code's and VASP's mean charges of an element differed by 0.01 e in the median, and by about 0.3 e at most, in perchlorates, where our DFT code's match a calculation with all the electrons."}, "notes": ["Sites are numbered by element in the order of the structure's list, and are given only where an element's atoms differ by 0.05 e or more.", "A Bader charge is not an oxidation state: in a salt it's usually smaller, and in an alloy it also counts how the atoms share the space.", "Our own script averages the atoms' charges, and gives any maximum of the density on a bond between two like atoms of a non-metal or metalloid to those atoms.", "The remaining notes are on the crystal's structure and ground state.", "In our tests on ten oxides and oxychlorides of divalent Cu, the gap in r²SCAN with a U missed measured ones by 0.4 eV on average, and was from 1.0 too narrow to 0.4 too wide.", "r²SCAN+U can choose the wrong magnetic order, or give one to a crystal that really has none.", "Where Cu is beyond divalent, the gap and the moments can be false: r²SCAN with a U gave both to LaCuO₃, whose films are paramagnetic metals (Wang et al., arXiv:2504.07369, 2025).", "With a U, an order of the d orbitals can distort a crystal far more than it really does."], "caution": "The crystal's structure or ground state is in some doubt; see the notes after the results.", "values": {"mean_charges_e": {"Cu": 1.38, "Mn": 2.05, "P": 3.89, "O": -1.43}, "charges_of_unlike_sites_e": {"Cu1": 1.35, "Cu2": 1.4, "Mn1": 1.96, "Mn2": 2.14, "O1": -1.45, "O2": -1.53, "O3": -1.47, "O4": -1.37, "O5": -1.37, "O6": -1.43, "O7": -1.44, "O8": -1.39, "O9": -1.5, "O10": -1.4, "O11": -1.39, "O12": -1.41}, "mean_basin_volumes_Å3": {"Cu": 10.9, "Mn": 7.3, "P": 2.8, "O": 14.5}}, "structure": {"cell": {"a": 8.081, "b": 8.344, "c": 8.359, "alpha": 60.41, "beta": 61.29, "gamma": 87.5}, "sites": [["Cu", "1a", 0, 0, 0], ["Cu", "1e", 0.5, 0.5, 0], ["Mn", "2i", 0.0615, 0.3531, 0.2938], ["Mn", "2i", 0.4304, 0.1385, 0.7168], ["P", "2i", 0.2438, 0.0479, 0.1983], ["P", "2i", 0.2595, 0.7624, 0.7707], ["P", "2i", 0.2736, 0.4754, 0.4689], ["O", "2i", 0.0542, 0.6891, 0.837], ["O", "2i", 0.0731, 0.8856, 0.3959], ["O", "2i", 0.0934, 0.4914, 0.6352], ["O", "2i", 0.2235, 0.092, 0.0001], ["O", "2i", 0.2363, 0.919, 0.8295], ["O", "2i", 0.2563, 0.2345, 0.1937], ["O", "2i", 0.2606, 0.4873, 0.2851], ["O", "2i", 0.2904, 0.2713, 0.5949], ["O", "2i", 0.3329, 0.6074, 0.8931], ["O", "2i", 0.393, 0.8635, 0.5243], ["O", "2i", 0.4452, 0.015, 0.1518], ["O", "2i", 0.4541, 0.6331, 0.3502]], "relaxed_in": "r²SCAN+U (U = 3 eV on Cu and 1.7 eV on Mn)", "starting_structure": "a calculated one from the Alexandria database"}, "ground_state": {"method": "r²SCAN+U", "program": "our DFT code", "energy_above_hull_meV_per_atom": 50, "magnetic_order": "ferrimagnetic", "kind_of_order_is_decided_in_this_method": false}, "notes_on_the_results": {"notes": ["The remaining notes are on the crystal's structure and ground state.", "The crystal's relaxation moved far from the starting structure.", "The crystal's relaxation began in space group R-3c with 36 atoms in the primitive cell, and didn't keep that symmetry.", "The magnetic order is undecided, since the lowest states are too close to rank with confidence.", "The gap depends on the order: in r²SCAN+U and on the same k-points, another state, with a net moment of 1.0 μB per formula unit, has a gap that is 0.06 eV wider."]}, "run_times": {"this_property": ["Our DFT code, r²SCAN+U single point with Bader charges (36 atoms, 6×6×6 k-mesh, spin-polarised): 4.4 min on 16 vCPUs (AMD EPYC)."]}}